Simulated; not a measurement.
{"formula": "Hf3Zr3FeGa2", "space_group": "P-62m", "property": "Bader charges", "method": {"name": "r²SCAN, with Bader's analysis of the density", "program": "our DFT code", "known_error": "In our tests on over 100 crystals, our DFT code's and VASP's mean charges of an element differed by 0.01 e in the median, and by about 0.3 e at most, in perchlorates, where our DFT code's match a calculation with all the electrons."}, "notes": ["A Bader charge is not an oxidation state: in a salt it's usually smaller, and in an alloy it also counts how the atoms share the space.", "Our own script averages the atoms' charges, and gives any maximum of the density on a bond between two like atoms of a non-metal or metalloid to those atoms.", "Electrons between the atoms, as in an electride, count as an atom's unless the density has a maximum there.", "The values leave out spin–orbit coupling.", "The remaining notes are on the crystal's structure and ground state.", "r²SCAN puts the magnetic metals Cr, Fe and Co too low in energy beside many of their compounds, so one that has been made can seem unstable, most of all where that element is among its competing phases.", "r²SCAN can give a metal moments that are too large, or that the real one lacks, and can choose the wrong order."], "caution": "The crystal's structure or ground state is in some doubt; see the notes after the results.", "structure": {"cell": {"a": 7.75, "c": 3.394}, "sites": [["Hf", "3f", 0.2479, 0, 0], ["Zr", "3g", 0.5995, 0, 0.5], ["Fe", "1b", 0, 0, 0.5], ["Ga", "2c", "1/3", "2/3", 0]], "relaxed_in": "r²SCAN", "starting_structure": "a calculated one from the Open Quantum Materials Database"}, "values": {"mean_charges_e": {"Hf": 0.81, "Zr": 1.03, "Fe": -2.17, "Ga": -1.68}, "mean_basin_volumes_Å3": {"Hf": 18.2, "Zr": 17.5, "Fe": 21.0, "Ga": 24.3}}, "ground_state": {"method": "r²SCAN", "program": "our DFT code", "energy_above_hull_meV_per_atom": 35, "magnetic_order": "antiferromagnetic"}, "notes_on_the_results": {"notes": ["The remaining notes are on the crystal's structure and ground state.", "In its magnetic order, a distortion shifts atoms by up to 0.02 Å, which is averaged out in the structure that is given."]}, "run_times": {"this_property": ["Our DFT code, r²SCAN single point with Bader charges (18 atoms, 360 k-points, spin-polarised): 4.1 min on 16 vCPUs (AMD EPYC)."]}}